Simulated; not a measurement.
{"material": "amorphous SiO₂/largely crystalline HfO₂ with an oxide layer of 75% V and 25% Zr", "family": "dipole layers between amorphous silica and largely crystalline hafnia", "design": {"dopant": "Zr", "codopant": "V", "share": 75}, "added_cations_1e14_per_cm2": {"V": 5.44, "Zr": 1.81}, "method": "Learned potentials made this structure. NEP89 quenched the two films, and PET-MAD relaxed them, and then, with every mass set to 25 u, melted the middle of the stack at 5000 K, held it at 3200 K for 4.5 ps, cooled it to 1400 K in 9 ps and then to 100 K, and relaxed it. r²SCAN at 500 eV (PAW, Γ point, dipole correction) then relaxed it for up to 12 steps, towards 0.12 eV/Å. Atoms tagged 0 stayed where the potentials put them, and those tagged 2 moved as one body. The undoped stacks' and crystalline oxides' values were calculated beforehand in the DFT code, with the same PAW files. A threshold shift is the vacuum step of a blank, which is the same stack with a layer of HfO₂, less this stack's.", "check_against_measurements": "This method missed its check: for six elements, differences between mean shifts were 0.32 V off, where 0.25 was allowed and predicting no change gives 0.44. That supports a large change's direction, and not its size. The other quantities are unchecked. No measured shift was compared for V. No measured shift was compared for Zr.", "limits": "There is no silicon channel, gate metal or fixed charge, and the layer was put at the interface by hand. The potentials have no explicit long-range electrostatics. PET-MAD's energies favour large dipoles more than r²SCAN's do, so it probably exaggerates differences between layers. The slab's free faces can set its gap. The melt's height is fixed by an assumed volume for each oxide, which the added thickness mostly repeats.", "note": "This is one small glass. Its step scatters from glass to glass by 0.6 to 1.2 V, depending on the layer, so only the mean of many is a prediction. A state's shares are as the DFT code divides it among the atoms, and another division would give other shares.", "zero_of_the_shifts": "The blank only adds HfO₂ to HfO₂, which should shift nothing, yet its vacuum step lies 0.26 ± 0.05 V from that of the stack with no layer, for an unknown cause. So the zero of these shifts is unsure by about that much, and those from the blank were mostly more negative than the measured ones. This layer's mean shift is negative from the blank and positive from the stack with no layer, so the calculation doesn't show which way it moves a threshold.", "threshold_shift_of_all_cells_V": {"mean": -0.141, "standard_error": 0.065, "cells": 125, "mean_from_the_stack_with_no_layer": 0.126}, "r2SCAN": {"vacuum_step_hafnia_less_silica_eV": -0.807, "slab_gap_eV": 1.479, "highest_filled_state_shares": {"O": 0.95, "Si": 0.0, "Hf": 0.05, "Zr": 0.0, "V": 0.0}, "lowest_empty_state_shares": {"O": 0.24, "Si": 0.0, "Hf": 0.01, "Zr": 0.0, "V": 0.75}, "threshold_shift_V": -0.562, "largest_force_left_eV_per_angstrom": 0.099, "dopants": {"V": {"effective_coordination_number": 3.91, "oxygen_bond_angstrom": 1.72, "share_of_its_oxygens_on_Si": 0.05, "share_of_its_oxygens_on_Hf": 0.62}, "Zr": {"effective_coordination_number": 4.56, "oxygen_bond_angstrom": 2.046, "share_of_its_oxygens_on_Si": 0.25, "share_of_its_oxygens_on_Hf": 0.38}}, "Si_O_Si_bridges": 46, "oxygens_on_one_Si": 4, "O_O_bonds": 0}, "structure_from_the_learned_potentials": {"cell_angstrom": [10.5, 10.5, 30.0], "elements": "O O Si O O O O Si Si O O Si O O O Si O O Si Si Si O O Si O O O Si O O Si Si O O O O O Si Si O O O Si Si O O Si O O Si O O O O O O O O O Si O Si Si O O O O Si Si O O Si Hf O O O Hf Hf O O O Hf O Hf O Hf Hf O O Hf Hf O O O O Hf O O O O Hf Hf O Hf Hf O O O O O O O O O Hf Hf Hf Hf O O O O O Hf O O Hf O O O O Hf O O O Hf Hf O O O Hf O O O O O O O O O O O Zr O O O O V V O O O Zr V V V O V O O O", "tags": "100010111010110001101101111100110011101101010001000101011110010100001000112212121111212222222122211212122112112211121222122111111112122211221221111111111111111111111111111", "positions_angstrom": [[9.699, 2.74, 10.726], [0.514, 7.755, 8.127], [7.578, 5.099, 6.165], [5.448, 2.96, 7.52], [9.823, 0.124, 11.328], [6.96, 9.418, 5.948], [9.177, 8.002, 11.863], [8.698, 3.766, 11.518], [2.617, 0.534, 9.593], [1.35, 4.02, 5.581], [6.529, 4.175, 14.578], [0.034, 3.964, 6.565], [1.238, 1.353, 9.835], [5.166, 0.026, 12.551], [3.249, 5.728, 5.811], [6.077, 6.374, 8.419], [7.47, 6.648, 5.592], [9.811, 6.391, 9.804], [10.153, 1.262, 10.188], [3.808, 7.034, 6.575], [6.022, 3.099, 10.776], [7.376, 3.988, 10.58], [5.039, 7.69, 5.747], [6.693, 2.942, 13.535], [1.005, 6.783, 11.828], [7.645, 9.626, 10.424], [6.488, 1.561, 10.534], [5.115, 6.721, 11.46], [6.71, 7.757, 7.852], [0.316, 5.029, 7.757], [6.516, 0.108, 9.829], [4.387, 9.722, 11.397], [4.504, 6.445, 7.949], [2.979, 3.756, 7.652], [8.19, 3.024, 12.881], [2.99, 10.475, 11.088], [9.292, 5.222, 11.978], [4.164, 3.02, 8.476], [9.925, 6.626, 11.407], [2.216, 8.942, 17.27], [4.05, 3.232, 5.328], [1.86, 5.779, 9.655], [5.555, 2.891, 5.913], [8.65, 9.537, 11.68], [9.461, 0.794, 8.759], [3.743, 1.508, 8.885], [9.966, 0.881, 7.23], [5.135, 9.815, 9.981], [0.534, 10.145, 6.917], [2.902, 4.169, 6.061], [2.411, 9.718, 8.657], [5.96, 6.485, 10.063], [6.595, 4.036, 5.401], [5.602, 3.186, 12.343], [0.008, 2.388, 6.953], [7.792, 9.937, 13.013], [6.082, 6.424, 12.747], [3.741, 5.868, 11.445], [4.436, 8.173, 11.769], [0.559, 6.25, 8.768], [9.084, 4.483, 6.0], [6.355, 10.403, 13.644], [1.488, 8.949, 7.571], [4.791, 3.638, 9.857], [8.576, 0.774, 6.42], [6.12, 1.372, 5.738], [6.996, 5.216, 7.701], [7.029, 0.372, 6.674], [2.149, 5.722, 11.274], [2.605, 8.134, 6.685], [6.599, 0.377, 8.299], [6.583, 7.89, 6.228], [1.698, 2.217, 19.112], [2.904, 2.111, 20.959], [6.535, 5.552, 24.663], [1.616, 0.304, 22.857], [1.842, 5.52, 19.353], [2.727, 9.051, 23.139], [8.012, 0.655, 19.102], [9.393, 3.802, 22.659], [7.789, 8.842, 17.748], [4.267, 8.771, 15.845], [5.474, 2.018, 21.014], [9.676, 3.852, 20.52], [4.093, 2.054, 24.628], [7.252, 5.415, 18.807], [0.141, 0.3, 24.245], [4.146, 0.304, 22.663], [9.342, 2.053, 24.619], [2.73, 2.053, 23.148], [7.977, 5.551, 23.136], [9.34, 5.556, 24.615], [6.536, 9.047, 24.664], [8.242, 2.121, 21.088], [1.284, 2.052, 24.672], [5.392, 0.298, 24.248], [4.144, 3.801, 22.664], [4.208, 0.299, 16.163], [8.319, 8.942, 20.903], [6.862, 3.799, 22.857], [1.615, 9.247, 19.424], [5.39, 7.298, 24.242], [8.948, 6.689, 18.382], [5.391, 3.8, 24.249], [7.979, 2.05, 23.141], [0.274, 9.161, 20.887], [5.186, 1.337, 18.646], [1.613, 3.802, 22.858], [8.26, 5.594, 20.81], [1.674, 2.091, 17.034], [9.391, 7.3, 22.652], [6.863, 0.3, 22.854], [4.842, 2.994, 16.594], [6.305, 7.108, 19.495], [4.218, 3.715, 20.617], [0.138, 3.801, 24.247], [9.423, 0.219, 20.554], [2.727, 5.553, 23.142], [1.283, 5.554, 24.666], [9.395, 0.305, 22.657], [10.438, 10.426, 18.651], [4.141, 7.299, 22.658], [6.536, 2.048, 24.668], [4.188, 0.384, 20.512], [0.939, 7.357, 19.227], [0.29, 5.56, 20.877], [8.756, 0.181, 17.317], [2.984, 9.245, 20.913], [9.707, 9.192, 16.218], [8.229, 6.868, 15.593], [4.767, 6.767, 15.427], [0.138, 7.301, 24.239], [2.722, 0.443, 19.038], [1.61, 7.302, 22.847], [4.093, 9.049, 24.614], [7.977, 9.05, 23.134], [6.873, 2.264, 19.611], [6.953, 1.049, 16.737], [6.861, 7.301, 22.846], [1.285, 9.048, 24.664], [9.706, 7.294, 20.575], [9.342, 9.052, 24.609], [4.091, 5.554, 24.619], [5.768, 9.675, 20.032], [6.5, 1.45, 14.171], [5.861, 9.269, 14.714], [0.188, 1.965, 20.46], [3.104, 4.572, 15.008], [0.318, 7.158, 16.433], [3.049, 5.372, 20.941], [2.414, 8.305, 14.866], [1.888, 4.4, 12.209], [4.221, 5.028, 16.68], [5.068, 8.606, 17.661], [0.602, 5.309, 14.449], [3.114, 3.68, 18.904], [0.572, 3.988, 18.953], [0.788, 1.615, 15.704], [6.316, 8.628, 18.831], [5.852, 4.153, 19.548], [1.143, 10.482, 15.309], [3.079, 6.07, 17.817], [6.5, 6.134, 14.675], [5.278, 1.411, 16.911], [1.21, 8.742, 15.955], [9.168, 7.536, 16.82], [6.255, 5.449, 17.057], [1.72, 4.295, 13.999], [8.308, 3.657, 18.945], [9.662, 1.625, 16.195], [1.095, 2.63, 14.337]]}, "structure_after_r2SCAN": {"cell_angstrom": [10.5, 10.5, 30.0], "elements": "O O Si O O O O Si Si O O Si O O O Si O O Si Si Si O O Si O O O Si O O Si Si O O O O O Si Si O O O Si Si O O Si O O Si O O O O O O O O O Si O Si Si O O O O Si Si O O Si Hf O O O Hf Hf O O O Hf O Hf O Hf Hf O O Hf Hf O O O O Hf O O O O Hf Hf O Hf Hf O O O O O O O O O Hf Hf Hf Hf O O O O O Hf O O Hf O O O O Hf O O O Hf Hf O O O Hf O O O O O O O O O O O Zr O O O O V V O O O Zr V V V O V O O O", "tags": "100010111010110001101101111100110011101101010001000101011110010100001000112212121111212222222122211212122112112211121222122111111112122211221221111111111111111111111111111", "positions_angstrom": [[9.716, 2.718, 10.695], [0.514, 7.755, 8.127], [7.578, 5.099, 6.165], [5.448, 2.96, 7.52], [9.858, 0.089, 11.307], [6.96, 9.418, 5.948], [9.231, 7.965, 11.848], [8.689, 3.71, 11.485], [2.632, 0.527, 9.594], [1.35, 4.02, 5.581], [6.576, 4.063, 14.53], [0.034, 3.964, 6.565], [1.254, 1.339, 9.839], [5.206, -0.107, 12.505], [3.249, 5.728, 5.811], [6.077, 6.374, 8.419], [7.47, 6.648, 5.592], [9.819, 6.352, 9.804], [10.172, 1.24, 10.181], [3.808, 7.034, 6.575], [6.015, 3.037, 10.76], [7.37, 3.918, 10.546], [5.039, 7.69, 5.747], [6.705, 2.84, 13.485], [1.015, 6.68, 11.82], [7.679, 9.586, 10.4], [6.461, 1.49, 10.541], [5.102, 6.642, 11.44], [6.71, 7.757, 7.852], [0.316, 5.029, 7.757], [6.525, 0.046, 9.818], [4.393, 9.63, 11.353], [4.504, 6.445, 7.949], [2.979, 3.756, 7.652], [8.194, 2.917, 12.819], [3.026, 10.442, 11.068], [9.257, 5.171, 11.957], [4.164, 3.02, 8.476], [9.931, 6.562, 11.407], [2.22, 8.856, 17.083], [4.05, 3.232, 5.328], [1.889, 5.808, 9.609], [5.555, 2.891, 5.913], [8.692, 9.492, 11.651], [9.461, 0.794, 8.759], [3.743, 1.508, 8.885], [9.966, 0.881, 7.23], [5.164, 9.715, 9.948], [0.534, 10.145, 6.917], [2.902, 4.169, 6.061], [2.411, 9.718, 8.657], [5.959, 6.443, 10.052], [6.595, 4.036, 5.401], [5.595, 3.119, 12.321], [0.008, 2.388, 6.953], [7.848, 9.883, 12.987], [6.086, 6.339, 12.697], [3.744, 5.765, 11.434], [4.38, 8.081, 11.719], [0.559, 6.25, 8.768], [9.084, 4.483, 6.0], [6.392, 10.297, 13.596], [1.488, 8.949, 7.571], [4.792, 3.616, 9.857], [8.576, 0.774, 6.42], [6.12, 1.372, 5.738], [6.996, 5.216, 7.701], [7.029, 0.372, 6.674], [2.159, 5.649, 11.216], [2.605, 8.134, 6.685], [6.599, 0.377, 8.299], [6.583, 7.89, 6.228], [1.696, 2.191, 18.861], [2.894, 2.103, 20.7], [6.527, 5.538, 24.42], [1.608, 0.29, 22.614], [1.817, 5.499, 19.112], [2.719, 9.037, 22.896], [7.988, 0.603, 18.886], [9.385, 3.788, 22.416], [7.8, 8.759, 17.552], [4.29, 8.636, 15.71], [5.466, 2.005, 20.777], [9.67, 3.818, 20.278], [4.085, 2.04, 24.385], [7.245, 5.366, 18.603], [0.132, 0.286, 24.002], [4.138, 0.29, 22.42], [9.333, 2.039, 24.376], [2.722, 2.039, 22.905], [7.969, 5.537, 22.893], [9.332, 5.542, 24.372], [6.528, 9.033, 24.421], [8.236, 2.112, 20.838], [1.276, 2.038, 24.428], [5.383, 0.284, 24.005], [4.135, 3.787, 22.421], [4.196, 0.189, 15.954], [8.307, 8.906, 20.622], [6.854, 3.785, 22.614], [1.602, 9.217, 19.214], [5.382, 7.285, 23.999], [8.963, 6.612, 18.158], [5.383, 3.786, 24.006], [7.971, 2.037, 22.898], [0.266, 9.14, 20.675], [5.152, 1.259, 18.438], [1.605, 3.788, 22.615], [8.251, 5.551, 20.572], [1.594, 1.992, 16.792], [9.382, 7.286, 22.409], [6.855, 0.286, 22.611], [4.845, 2.897, 16.382], [6.342, 7.067, 19.332], [4.2, 3.694, 20.375], [0.13, 3.787, 24.004], [9.415, 0.198, 20.322], [2.719, 5.539, 22.899], [1.274, 5.54, 24.422], [9.386, 0.291, 22.414], [10.414, 10.383, 18.433], [4.133, 7.285, 22.415], [6.528, 2.034, 24.425], [4.173, 0.355, 20.277], [0.909, 7.335, 19.0], [0.276, 5.529, 20.635], [8.753, 0.081, 17.121], [2.982, 9.213, 20.677], [9.76, 9.077, 16.063], [8.274, 6.795, 15.385], [4.729, 6.652, 15.271], [0.13, 7.287, 23.996], [2.697, 0.409, 18.808], [1.602, 7.288, 22.604], [4.085, 9.035, 24.371], [7.969, 9.036, 22.891], [6.86, 2.228, 19.378], [6.94, 0.954, 16.578], [6.853, 7.287, 22.603], [1.277, 9.034, 24.421], [9.707, 7.272, 20.354], [9.334, 9.038, 24.366], [4.083, 5.54, 24.376], [5.763, 9.641, 19.87], [6.492, 1.351, 14.102], [5.933, 9.142, 14.652], [0.184, 1.931, 20.203], [3.073, 4.431, 14.839], [0.37, 7.026, 16.21], [3.033, 5.345, 20.682], [2.467, 8.17, 14.687], [1.864, 4.272, 12.043], [4.168, 4.916, 16.524], [5.098, 8.532, 17.522], [0.542, 5.062, 14.305], [3.125, 3.661, 18.617], [0.568, 3.958, 18.713], [0.767, 1.446, 15.444], [6.356, 8.593, 18.685], [5.833, 4.121, 19.3], [1.168, 10.323, 15.071], [3.045, 6.065, 17.572], [6.512, 6.015, 14.627], [5.258, 1.306, 16.701], [1.246, 8.603, 15.754], [9.222, 7.436, 16.612], [6.23, 5.411, 16.857], [1.707, 4.108, 13.826], [8.298, 3.618, 18.701], [9.624, 1.438, 15.869], [1.116, 2.424, 14.064]]}, "run_times": ["melt and quench of 2 cells with the learned potential PET-MAD, 64 runs (171 atoms): 2,370 to 6,006 s each on 4 vCPUs (AMD EPYC, Intel Xeon).", "r²SCAN relaxation, 128 runs (171 atoms): 114 to 1,258 s each on 16 vCPUs (AMD EPYC, Intel Xeon).", "HSE06 single point, 3 runs (171 atoms): 1,173 to 1,382 s each on 16 vCPUs (Intel Xeon)."]}